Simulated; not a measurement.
{"formula": "LiMnPO4", "space_group": "Pnma", "property": "phonon spectrum", "method": {"name": "harmonic phonons by finite displacements in r²SCAN+U", "program": "The DFT code for the forces and phonopy 4.13 for the interpolation, with our own scripts for the force constants and sums", "known_error": "In our tests of r²SCAN on magnetic insulators, mostly with a U, the highest optical frequency at Γ, without any longitudinal shift, was typically 1% from the measured one and at worst 35% (17 crystals), and the entropy, which lacks the spins' part, up to 22% too low (4)."}, "notes": ["The force constants are from frozen waves at 8 distinct wavevectors, on a superlattice that is at least 9 Å across.", "The LO–TO splitting is from Born charges and ε∞ found by perturbation theory with PBEsol+U, on the crystal as relaxed in PBEsol+U, with a U of 3.9 eV on Mn, so the longitudinal modes and the highest frequency are less sure than the rest.", "The optical frequencies at Γ are without the shift of the longitudinal modes.", "On a superlattice under 10 Å across the displacements may be off by 5% or more, since it has few of the long waves on which they rest.", "The sums over the modes are given whether or not the crystal survives to each temperature, and leave out anharmonicity, thermal expansion and the spins' part.", "An instability between the calculated wavevectors could be missed, as could a weak one to a uniform strain.", "The Debye temperature is that of a Debye spectrum with the same mean frequency, and can lie far from the usual one, which rests on the sound waves.", "The dispersion's lines are in the reciprocal axes of the conventional cell, and run from Γ up to the wave that doubles the primitive cell. A point with * is interpolated, which is least sure for the lowest branches, and can make a real mode imaginary. At ζ = 0 the longitudinal modes have their shift for that direction. On a superlattice under 10 Å across, a low mode with * can be off by half or more, as one was in our test of HfVGe.", "Wavevectors q are in the reciprocal axes of the conventional cell.", "The remaining notes are on the crystal's structure and ground state.", "In our tests on oxides of divalent Mn or Ni, the gap in r²SCAN with a U was mostly too narrow, by up to 1.8 eV.", "r²SCAN+U can choose the wrong magnetic order, or give one to a crystal that really has none."], "values": {"has_imaginary_modes": false, "highest_frequency_cm-1": 1161, "optical_frequencies_at_gamma_cm-1": [88, 98, 107, 129, 129, 133, 140, 142, 143, 152, 159, 164, 168, 170, 180, 188, 189, 203, 205, 207, 217, 222, 222, 227, 227, 233, 236, 240, 241, 254, 266, 280, 284, 293, 294, 299, 303, 317, 327, 337, 338, 405, 412, 412, 420, 432, 434, 435, 444, 455, 461, 477, 484, 539, 544, 565, 566, 568, 577, 581, 584, 611, 620, 626, 628, 936, 936, 940, 941, 951, 958, 983, 991, 999, 1011, 1024, 1066, 1067, 1078, 1091, 1131], "highest_longitudinal_frequency_at_gamma_cm-1": 1161, "frequencies_at_zone_boundary_cm-1": {"q = (1/2, 0, 0)": [55, 55, 56, 56, 100, 100, 120, 120, 136, 136, 138, 138, 160, 160, 167, 167, 176, 176, 197, 197, 198, 198, 199, 199, 227, 227, 230, 230, 236, 236, 248, 248, 271, 271, 283, 283, 298, 298, 321, 321, 322, 322, 343, 343, 410, 410, 413, 413, 433, 433, 440, 440, 467, 467, 481, 481, 541, 541, 567, 567, 579, 579, 583, 583, 615, 615, 633, 633, 936, 936, 940, 940, 954, 954, 987, 987, 1005, 1005, 1066, 1066, 1081, 1081, 1131, 1131], "q = (0, 1/2, 0)": [88, 88, 94, 94, 117, 117, 121, 121, 146, 146, 152, 152, 167, 167, 167, 167, 185, 185, 192, 192, 203, 203, 213, 213, 223, 223, 231, 231, 251, 251, 253, 253, 255, 255, 277, 277, 294, 294, 299, 299, 311, 311, 316, 316, 418, 418, 428, 428, 445, 445, 454, 454, 456, 456, 470, 470, 548, 548, 559, 559, 579, 579, 582, 582, 620, 620, 622, 622, 936, 936, 937, 937, 969, 969, 994, 994, 1045, 1045, 1055, 1055, 1079, 1079, 1091, 1091], "q = (1/2, 1/2, 0)": [93, 93, 93, 93, 114, 114, 114, 114, 150, 150, 150, 150, 172, 172, 172, 172, 193, 193, 193, 193, 203, 203, 203, 203, 224, 224, 224, 224, 244, 244, 244, 244, 271, 271, 271, 271, 303, 303, 303, 303, 311, 311, 311, 311, 422, 422, 422, 422, 455, 455, 455, 455, 460, 460, 460, 460, 552, 552, 552, 552, 581, 581, 581, 581, 622, 622, 622, 622, 936, 936, 936, 936, 978, 978, 978, 978, 1053, 1053, 1053, 1053, 1085, 1085, 1085, 1085], "q = (0, 0, 1/2)": [93, 93, 111, 111, 114, 114, 132, 132, 139, 139, 149, 149, 156, 156, 173, 173, 180, 180, 190, 190, 195, 195, 195, 195, 203, 203, 227, 227, 238, 238, 245, 245, 248, 248, 277, 277, 282, 282, 295, 295, 298, 298, 323, 323, 409, 409, 428, 428, 452, 452, 457, 457, 465, 465, 504, 504, 533, 533, 553, 553, 578, 578, 585, 585, 607, 607, 633, 633, 936, 936, 943, 943, 965, 965, 975, 975, 1010, 1010, 1041, 1041, 1107, 1107, 1143, 1143], "q = (1/2, 0, 1/2)": [97, 97, 109, 109, 114, 114, 118, 118, 147, 147, 157, 157, 159, 159, 173, 173, 176, 176, 182, 182, 196, 196, 200, 200, 203, 203, 220, 220, 237, 237, 250, 250, 257, 257, 282, 282, 283, 283, 284, 284, 298, 298, 322, 322, 409, 409, 428, 428, 444, 444, 457, 457, 481, 481, 497, 497, 533, 533, 553, 553, 578, 578, 585, 585, 607, 607, 632, 632, 936, 936, 943, 943, 965, 965, 975, 975, 1023, 1023, 1028, 1028, 1107, 1107, 1143, 1143], "q = (1/2, 1/2, 1/2)": [114, 114, 114, 114, 141, 141, 141, 141, 150, 150, 150, 150, 169, 169, 169, 169, 179, 179, 179, 179, 202, 202, 202, 202, 230, 230, 230, 230, 246, 246, 246, 246, 264, 264, 264, 264, 276, 276, 276, 276, 303, 303, 303, 303, 426, 426, 426, 426, 444, 444, 444, 444, 478, 478, 478, 478, 548, 548, 548, 548, 579, 579, 579, 579, 616, 616, 616, 616, 937, 937, 937, 937, 988, 988, 988, 988, 1022, 1022, 1022, 1022, 1121, 1121, 1121, 1121], "q = (0, 1/2, 1/2)": [116, 116, 123, 123, 127, 127, 142, 142, 151, 151, 153, 153, 162, 162, 174, 174, 180, 180, 185, 185, 198, 198, 202, 202, 225, 225, 226, 226, 239, 239, 253, 253, 255, 255, 267, 267, 277, 277, 287, 287, 299, 299, 306, 306, 425, 425, 427, 427, 444, 444, 444, 444, 472, 472, 484, 484, 545, 545, 551, 551, 578, 578, 580, 580, 614, 614, 619, 619, 937, 937, 938, 938, 987, 987, 989, 989, 1008, 1008, 1037, 1037, 1116, 1116, 1125, 1125]}, "dispersion_cm-1": {"(ζ, 0, 0)": {"ζ = 0": [0, 0, 0, 88, 98, 107, 129, 133, 133, 140, 142, 143, 152, 159, 167, 168, 170, 180, 188, 189, 203, 205, 207, 217, 222, 222, 227, 227, 236, 240, 241, 250, 266, 277, 284, 293, 294, 299, 303, 317, 326, 327, 338, 351, 405, 411, 412, 420, 432, 434, 435, 444, 461, 468, 477, 487, 539, 544, 566, 568, 577, 581, 581, 584, 611, 620, 626, 636, 936, 936, 940, 941, 951, 958, 983, 991, 999, 1011, 1065, 1067, 1078, 1084, 1126, 1131], "ζ = 1/4*": [28, 29, 49, 77, 86, 113, 126, 133, 133, 140, 141, 143, 146, 154, 166, 172, 173, 186, 191, 191, 199, 202, 203, 203, 224, 224, 227, 236, 238, 239, 240, 249, 266, 280, 280, 286, 295, 302, 310, 318, 325, 326, 339, 349, 407, 411, 412, 417, 432, 433, 437, 443, 463, 468, 478, 485, 539, 543, 566, 568, 578, 581, 581, 584, 612, 618, 629, 635, 936, 936, 940, 941, 952, 957, 985, 990, 1001, 1009, 1066, 1067, 1079, 1083, 1128, 1131], "ζ = 1/2": [55, 55, 56, 56, 100, 100, 120, 120, 136, 136, 138, 138, 160, 160, 167, 167, 176, 176, 197, 197, 198, 198, 199, 199, 227, 227, 230, 230, 236, 236, 248, 248, 271, 271, 283, 283, 298, 298, 321, 321, 322, 322, 343, 343, 410, 410, 413, 413, 433, 433, 440, 440, 467, 467, 481, 481, 541, 541, 567, 567, 579, 579, 583, 583, 615, 615, 633, 633, 936, 936, 940, 940, 954, 954, 987, 987, 1005, 1005, 1066, 1066, 1081, 1081, 1131, 1131]}, "(0, ζ, 0)": {"ζ = 0": [0, 0, 0, 88, 98, 107, 129, 133, 140, 142, 143, 152, 157, 159, 164, 168, 170, 180, 189, 201, 203, 205, 207, 217, 222, 222, 227, 227, 233, 236, 241, 254, 254, 266, 280, 284, 293, 294, 299, 303, 317, 337, 338, 341, 405, 412, 420, 430, 432, 434, 435, 455, 461, 477, 482, 484, 544, 556, 565, 566, 568, 577, 581, 584, 611, 620, 626, 628, 936, 936, 940, 941, 958, 983, 991, 999, 1011, 1024, 1057, 1065, 1067, 1078, 1091, 1131], "ζ = 1/4*": [43, 49, 92, 100, 102, 119, 125, 126, 130, 148, 149, 151, 155, 161, 161, 174, 181, 186, 188, 193, 203, 204, 214, 215, 219, 224, 225, 235, 235, 242, 252, 253, 255, 271, 274, 274, 289, 292, 296, 302, 317, 326, 328, 332, 410, 422, 424, 425, 435, 440, 443, 456, 456, 469, 477, 478, 541, 556, 562, 563, 573, 579, 581, 584, 614, 621, 625, 626, 934, 935, 939, 940, 963, 976, 993, 997, 1031, 1031, 1053, 1064, 1071, 1079, 1087, 1116], "ζ = 1/2": [88, 88, 94, 94, 117, 117, 121, 121, 146, 146, 152, 152, 167, 167, 167, 167, 185, 185, 192, 192, 203, 203, 213, 213, 223, 223, 231, 231, 251, 251, 253, 253, 255, 255, 277, 277, 294, 294, 299, 299, 311, 311, 316, 316, 418, 418, 428, 428, 445, 445, 454, 454, 456, 456, 470, 470, 548, 548, 559, 559, 579, 579, 582, 582, 620, 620, 622, 622, 936, 936, 937, 937, 969, 969, 994, 994, 1045, 1045, 1055, 1055, 1079, 1079, 1091, 1091]}, "(0, 0, ζ)": {"ζ = 0": [0, 0, 0, 88, 98, 107, 129, 129, 133, 140, 142, 143, 152, 159, 164, 168, 170, 184, 188, 189, 203, 205, 207, 217, 222, 227, 227, 233, 236, 240, 241, 252, 254, 266, 280, 284, 293, 294, 303, 305, 317, 327, 337, 385, 405, 411, 412, 420, 432, 434, 435, 444, 455, 464, 484, 530, 539, 544, 565, 568, 569, 577, 581, 584, 611, 626, 628, 638, 936, 936, 940, 941, 951, 958, 983, 991, 999, 1011, 1024, 1065, 1078, 1091, 1118, 1161], "ζ = 1/4*": [56, 64, 95, 105, 110, 110, 125, 134, 135, 137, 140, 148, 152, 165, 170, 176, 179, 181, 189, 192, 201, 202, 204, 209, 211, 220, 221, 231, 232, 235, 236, 242, 253, 261, 275, 283, 286, 291, 293, 296, 306, 312, 335, 356, 408, 410, 419, 423, 442, 446, 447, 452, 456, 468, 492, 516, 535, 538, 558, 560, 576, 581, 583, 584, 606, 616, 627, 638, 936, 937, 941, 942, 955, 963, 977, 986, 1003, 1015, 1021, 1071, 1092, 1103, 1115, 1156], "ζ = 1/2": [93, 93, 111, 111, 114, 114, 132, 132, 139, 139, 149, 149, 156, 156, 173, 173, 180, 180, 190, 190, 195, 195, 195, 195, 203, 203, 227, 227, 238, 238, 245, 245, 248, 248, 277, 277, 282, 282, 295, 295, 298, 298, 323, 323, 409, 409, 428, 428, 452, 452, 457, 457, 465, 465, 504, 504, 533, 533, 553, 553, 578, 578, 585, 585, 607, 607, 633, 633, 936, 936, 943, 943, 965, 965, 975, 975, 1010, 1010, 1041, 1041, 1107, 1107, 1143, 1143]}}, "density_of_states": {"bin_width_cm-1": 100, "percent_of_modes": [3, 23, 22, 5, 14, 10, 5, 0, 0, 10, 6, 3]}, "mean_frequency_cm-1": 448, "mean_frequency_by_element_cm-1": {"Li": 310, "Mn": 191, "P": 639, "O": 499}, "debye_temperature_of_the_mean_frequency_K": 859, "widest_gap_cm-1": 295, "branch_groups": [{"branches": 44, "range_cm-1": [0, 385], "kinetic_energy_percent": {"O": 45, "Mn": 27, "Li": 18}}, {"branches": 20, "range_cm-1": [405, 585], "kinetic_energy_percent": {"O": 71, "Li": 19}}, {"branches": 4, "range_cm-1": [605, 639], "kinetic_energy_percent": {"O": 78, "P": 18}}, {"branches": 4, "range_cm-1": [934, 943], "kinetic_energy_percent": {"O": 98}}, {"branches": 12, "range_cm-1": [951, 1161], "kinetic_energy_percent": {"O": 57, "P": 43}}], "zero_point_energy_meV_per_atom": 83.3, "vibrational_free_energy_meV_per_atom": {"50 K": 83, "100 K": 82, "200 K": 74, "298 K": 60, "600 K": -17, "1000 K": -172}, "vibrational_entropy_J_per_K_mol_atoms": {"50 K": 0.8, "100 K": 3.8, "200 K": 11.0, "298 K": 17.1, "600 K": 31.0, "1000 K": 42.8}, "isochoric_heat_capacity_J_per_K_mol_atoms": {"50 K": 2.2, "100 K": 7.1, "200 K": 13.6, "298 K": 17.2, "600 K": 22.0, "1000 K": 23.8}, "isochoric_specific_heat_at_298_K_J_per_g_K": 0.768, "mean_on_site_force_constant_N_per_m": {"Li": 47, "Mn": 143, "P": 1011, "O": 325}, "rms_displacement_along_one_axis_at_298_K_Å": {"Li": 0.146, "Mn": 0.082, "P": 0.071, "O": 0.091}, "rms_displacement_along_one_axis_at_0_K_Å": {"Li": 0.097, "Mn": 0.044, "P": 0.041, "O": 0.058}, "rms_displacement_by_axis_at_298_K_Å": {"Li": {"a": 0.146, "b": 0.142, "c": 0.149}, "Mn": {"a": 0.079, "b": 0.08, "c": 0.087}, "P": {"a": 0.072, "b": 0.073, "c": 0.066}, "O": {"a": 0.094, "b": 0.094, "c": 0.085}}}, "structure": {"cell": {"a": 10.44, "b": 6.105, "c": 4.728}, "sites": [["Li", "4a", 0, 0, 0], ["Mn", "4c", 0.2192, 0.25, 0.47], ["P", "4c", 0.4091, 0.25, 0.9087], ["O", "4c", 0.046, 0.25, 0.7141], ["O", "4c", 0.4054, 0.25, 0.2311], ["O", "8d", 0.1603, 0.549, 0.2762]], "relaxed_in": "r²SCAN+U (U = 1.7 eV on Mn)", "starting_structure": "a measured one from the Crystallography Open Database"}, "ground_state": {"method": "r²SCAN+U", "program": "dft", "energy_above_hull_meV_per_atom": 0, "magnetic_order": "antiferromagnetic"}, "notes_on_the_results": {"notes": ["The zone's boundary is listed only where a wave doubles the cell. The softest mode there has 40% of its kinetic energy on O, 35% on Mn and 20% on P, and moves the atoms mostly along b.", "The forces are those of its calculated antiferromagnetic order at 0 K."]}, "run_times": {"this_property": ["r²SCAN+U single point (28 atoms, 32 k-points, spin-polarised): 48 s on 4 vCPUs (AMD EPYC).", "r²SCAN+U single point, 114 runs (spin-polarised): from 12 s (28 atoms, 32 k-points) to 45 s (56 atoms, 16 k-points) on 16 vCPUs (AMD EPYC), summing to 47 min.", "PBEsol+U single point (28 atoms, 36 k-points, spin-polarised): 28 s on 4 vCPUs (AMD EPYC).", "PBEsol+U single point (28 atoms, 126 k-points, spin-polarised): 12 s on 16 vCPUs (AMD EPYC).", "PBEsol+U relaxation (28 atoms, 36 k-points, spin-polarised, 6 steps): 27 s on 16 vCPUs (AMD EPYC).", "PBEsol+U single point with band energies, 3 runs (28 atoms, 126 k-points, spin-polarised): from 14 s (bands at 14 k-points) to 49 s (bands at 73 k-points) on 16 vCPUs, summing to 97 s.", "PBEsol+U DFPT permittivity and Born charges with their ground state (28 atoms, 36 k-points, further k-points of its own for the field's response, spin-polarised): 46 s on 16 vCPUs (AMD EPYC).", "phonopy, phonon spectrum and thermal properties from given force constants (28 atoms): 5 s on 4 vCPUs (AMD EPYC).", "phonopy, phonon density of states from given force constants (28 atoms): 3 s on 4 vCPUs (AMD EPYC).", "phonopy, phonon dispersion from given force constants (28 atoms): 2 s on 4 vCPUs (AMD EPYC).", "Together these used 13 vCPU-hours."]}}